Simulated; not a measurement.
{"formula": "Ca2SnO4", "space_group": "Cmce", "property": "electronic permittivity and Born charges", "method": {"name": "HSE06 perturbation theory, with the ions held, on the structure from r²SCAN", "program": "dft", "known_error": "In our tests of HSE06 on 19 crystals without moments, the electronic permittivity was typically 2% from the measured one, and at worst 35% too low."}, "notes": ["The indices and the reflectance, at normal incidence, hold well below the gap and above the vibrations, and the polarisability is by Clausius and Mossotti's relation. A single permittivity is a mean over directions, and the single index and the reflectance follow from the mean electronic permittivity. The principal indices are listed lowest first, and the birefringence is their spread.", "Tensors have x along a and y in the plane of a and b, and a Born tensor is that of the atom at its site's listed position, with a row for each direction of the field. An element's sites are numbered in the structure's order.", "The values leave out spin–orbit coupling.", "The remaining notes are on the crystal's structure and ground state.", "The gap in r²SCAN is typically 20 to 30% too narrow, by our tests."], "caution": "Some of these results are doubtful; see the notes after them.", "structure": {"cell": {"a": 5.608, "b": 11.781, "c": 5.741}, "sites": [["Ca", "8f", 0, 0.1518, 0.4886], ["Sn", "4a", 0, 0, 0], ["O", "8e", 0.25, 0.4616, 0.25], ["O", "8f", 0, 0.1674, 0.0916]], "relaxed_in": "r²SCAN", "starting_structure": "a guess, made by putting other elements into another crystal's structure, and relaxing or resizing it with learned potentials"}, "values": {"electronic_permittivity": 3.44, "refractive_index": 1.86, "principal_refractive_indices": [1.836, 1.86, 1.87], "birefringence": 0.034, "reflectance_below_the_gap": 0.09, "electronic_polarisability_Å3_per_formula_unit": 10.2, "electronic_permittivity_tensor": [[3.37, 0, 0], [0, 3.46, 0], [0, 0, 3.5]], "born_charges_e": [{"site": "Ca", "mean": 2.38, "tensor": [[2.23, 0, 0], [0, 2.5, 0.06], [0, -0.04, 2.42]]}, {"site": "Sn", "mean": 4.04, "tensor": [[4.11, 0, 0], [0, 3.7, 0.21], [0, -0.25, 4.32]]}, {"site": "O1", "mean": -2.23, "tensor": [[-2.45, 0, 0.65], [0, -1.69, 0], [0.52, 0, -2.56]]}, {"site": "O2", "mean": -2.17, "tensor": [[-1.84, 0, 0], [0, -2.67, 0.01], [0, -0.03, -2.02]]}]}, "ground_state": {"method": "r²SCAN", "program": "dft", "energy_above_hull_meV_per_atom": 79, "magnetic_order": "none"}, "notes_on_the_results": {"notes": ["The structure's stability wasn't tested in HSE06. In r²SCAN a vibration at Γ is imaginary, at 129i cm⁻¹.", "The remaining notes are on the crystal's structure and ground state.", "The crystal lies 79 meV per atom above another structure of this formula, a measured one (COD 1529022) in space group Pbam."]}, "run_times": {"this_property": ["HSE06 single point (14 atoms, 3×3×3 k-mesh): 10 s on 16 vCPUs (AMD EPYC).", "HSE06 DFPT permittivity and Born charges with their ground state (14 atoms, 3×3×3 k-mesh, further k-points of its own for the field's response): 46 s on 16 vCPUs (AMD EPYC).", "Together these used 15 vCPU-minutes."]}}